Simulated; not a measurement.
{"formula": "Sc2RuPt", "space_group": "P4/mmm", "property": "electric field gradients and quadrupole couplings", "method": {"name": "r²SCAN", "program": "dft", "known_error": "These runs use's own PAW data, which differ from the ground state's."}, "notes": ["The gradients are for atoms at rest. Vzz is the tensor's principal value of largest size. A coupling is the size of eQVzz/h, for the isotope's tabulated quadrupole moment Q (Stone, IAEA, INDC(NDS)-0833, 2021).", "Spin–orbit coupling is left out, which can move the gradients at and beside Pt. In our tests it moved some heavy elements' by next to nothing, and Bi's in Bi₂Se₃ by over half.", "We haven't compared a gradient at Pt with measurement, so the known error doesn't cover it."], "caution": "Some of these results are doubtful; see the notes after them.", "values": {"sites": {"Sc": {"Vzz_1e21_V_per_m2": 1.08, "asymmetry": 0.53, "isotope": "45Sc", "quadrupole_coupling_size_MHz": 5.77, "highest_NQR_line_MHz": 1.2}, "Ru": {"Vzz_1e21_V_per_m2": -3.91, "asymmetry": 0.0, "isotope": "101Ru", "quadrupole_coupling_size_MHz": 43.5, "highest_NQR_line_MHz": 13.1}, "Pt": {"Vzz_1e21_V_per_m2": 21.6, "asymmetry": 0.0, "Vzz_axis": "along c"}}}, "structure": {"cell": {"a": 4.512, "c": 3.308}, "sites": [["Sc", "2e", 0, 0.5, 0.5], ["Ru", "1a", 0, 0, 0], ["Pt", "1c", 0.5, 0.5, 0]], "relaxed_in": "r²SCAN", "starting_structure": "a calculated one from the Open Quantum Materials Database"}, "ground_state": {"method": "r²SCAN", "program": "dft", "energy_above_hull_meV_per_atom": 11, "magnetic_order": "none"}, "notes_on_the_results": {"notes": ["By Löwdin's projections in the DFT code, Pt's d orbitals hold 8.99 electrons, and dxy + dx²−y² − (dxz + dyz)/2 − dz² is −0.04, with z along the axis of Vzz. These counts move charge from anions to cations, so they compare only between sites with like neighbours, and to about 0.03 electron. A positive imbalance makes Vzz more positive, but uneven p orbitals, which aren't counted, often outweigh it.", "The gradient at Pt is what is left of large parts that cancel.", "At Sc and Ru, a coarser mesh of k-points may change the gradient by up to a quarter, or by 0.04 × 10²¹ V/m² where it is small.", "The remaining notes are on the crystal's structure and ground state.", "The crystal lies 11 meV per atom above another structure of this formula, one from Alexandria in space group P4/mmm too but with its atoms arranged differently."]}, "run_times": {"this_property": ["r²SCAN single point with electric field gradients (4 atoms, 14,994 k-points): 78 s on 4 vCPUs (Intel Xeon).", "r²SCAN single point with electric field gradients on a coarser k-mesh as a check (4 atoms, 5,508 k-points): 45 s on 4 vCPUs (Intel Xeon).", "r²SCAN single point (4 atoms, 3,146 k-points): 9 s on 4 vCPUs (AMD EPYC).", "Together these used 8.8 vCPU-minutes."]}}